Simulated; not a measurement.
{"formula": "Lu2Sn2O7", "space_group": "Fd-3m", "property": "point defect", "of": {"defect": "interstitial O"}, "method": {"name": "r²SCAN supercell at one k-point, searched from several starting structures in PBEsol, corrected for its size, and set against HSE06's band edges", "program": "VASP 6.6.1, with our DFT code for the band edges and the permittivity, and pydefect 0.10.1 for the correction", "known_error": "This sort of defect wasn't checked systematically, but donors' levels deeper than 0.1 eV were 0.4 eV from measured ones on average, and anion vacancies' 0.6 eV; formation energies were 0.5 eV off for Schottky and Frenkel pairs, nearly all in halides, and a like calculation of neutral oxygen vacancies was 0.8 eV off."}, "notes": ["Charges from 0 to −2 were calculated, in a supercell of 88 atoms whose images lie 10.3 Å apart. There, at one mean-value k-point, away from Γ, VASP relaxed eleven defect structures with PBEsol, and then, with r²SCAN, the best at each charge that the defect held. A relaxation stops, often at its first step in the second functional, once it is predicted to gain under 4 meV more in the first or 8 meV in the second, and that gain is counted. One that runs out of steps may have up to 50 meV left. The size correction (after Kumagai and Oba) uses a static permittivity of 21.", "Only its likeliest places were calculated, so a lower one may have been missed. Only the nearest neighbours are listed, so longer bonds may be left out. HSE06 often makes so wide a gap too narrow, by a few tenths of an eV or, in the widest, by over 2 eV, so levels may lie further from one edge or both than is given, and one just inside the true gap may be missed. The edges' error also passes into the formation energies of charged states, and of those with a shallow or localised carrier.", "The remaining notes are on the crystal's structure and ground state.", "The gap in r²SCAN is typically 20 to 30% too narrow, by our tests."], "values": {"host_band_gap_eV": 4.42, "stable_charges": [0, -2], "further_charges_may_be_stable": true, "transition_levels": [{"charges": "0/-2", "above_valence_band_eV": 1.75, "below_conduction_band_eV": 2.67}], "formation_energy_with_fermi_level_at_valence_band_top_eV": {"0": 2.9, "-1": 5.41, "-2": 6.39}, "formation_energy_with_fermi_level_in_mid_gap_eV": 1.97, "growth_for_these_energies": {"favours_the_defect": "most", "chemical_potentials_from_elements_at_0_K_eV": {"O": -1.1}, "in_equilibrium_with": ["O₂ gas at 1000 K and 1 bar"]}, "opposite_growth": {"chemical_potentials_from_elements_at_0_K_eV": {"O": -2.85}, "in_equilibrium_with": ["elemental Sn", "solid Lu₂O₃ from the Materials Project"], "adds_to_formation_energy_eV": 1.75}}, "structure": {"origin_choice": 2, "cell": {"a": 10.3}, "sites": [["Lu", "16c", 0, 0, 0], ["Sn", "16d", 0.5, 0.5, 0.5], ["O", "8a", 0.125, 0.125, 0.125], ["O", "48f", 0.4098, 0.125, 0.125]], "relaxed_in": "r²SCAN", "starting_structure": "a calculated one from the Materials Project"}, "ground_state": {"method": "r²SCAN", "program": "our DFT code", "energy_above_hull_meV_per_atom": 0, "magnetic_order": "none"}, "notes_on_the_results": {"notes": ["Aligned by the mean electrostatic potential, HSE06's valence-band top lies 0.72 eV below r²SCAN's, and its conduction-band bottom 0.21 eV above r²SCAN's, whose gap is 3.49 eV with the supercell's settings. These values leave out spin–orbit coupling, which narrows the ground state's gap by 0.02 eV. Unless it is said below, a deep level stays put while those edges move, so its depth changes by that edge's shift.", "The level (0/−2) takes more than one electron at once (negative U), and there the charge −1 lies 0.77 eV higher.", "At a charge of −2, it has 4 Sn at 2.10 Å and 6 O at 2.47 Å. At a charge of 0, it has 1 O at 1.49 Å.", "From its element at 0 K, whatever else that would form, it costs 1.10 eV less.", "No run was made at a positive charge, since the search stops where PBEsol shows no level of the defect's own for more holes, so such a state isn't ruled out.", "O₂ is taken as no richer than at 1000 K and 1 bar, and all else is at 0 K. With the Fermi level less than 1.22 eV below the conduction-band bottom its energy is below zero, so it would form until it had pushed the Fermi level back."]}, "run_times": {"this_property": ["Our DFT code, r²SCAN single point (22 atoms, 4×4×4 k-mesh): 11 s on 4 vCPUs (AMD EPYC).", "Our DFT code, HSE06 single point (22 atoms, 3×3×3 k-mesh): 21 s on 16 vCPUs (AMD EPYC).", "Our DFT code, r²SCAN single point with band energies (22 atoms, 4×4×4 k-mesh, bands at 4 k-points): 11 s on 4 vCPUs (AMD EPYC).", "Our DFT code, r²SCAN DFPT Γ-point phonons, permittivity and Born charges with their ground state (22 atoms, 4×4×4 k-mesh, further k-points of its own for the field's response): 65 s on 16 vCPUs (AMD EPYC).", "pydefect, finite-size charge corrections, 6 runs: 3 s each on 4 vCPUs, summing to 18 s.", "Its runs, timed or not, include those on the perfect crystal, and any on an element, but not those behind its hull of competing phases."]}}